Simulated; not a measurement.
{"formula": "LiInNpBr6", "space_group": "P-31c", "property": "refractive index and optical absorption", "method": {"name": "r²SCAN+rVV10 by independent particles, moved to HSE06's gap, without excitons, local fields, phonons or spin–orbit coupling", "program": "dft", "known_error": "We have no test on magnets, and in our tests on 54 other crystals with direct gaps over 1.2 eV, it missed the refractive index measured below the gap by 3% on average."}, "notes": ["In a magnet one shift for all transitions is crude, and those within an ion's own shell, which colour many such crystals, are missing. With Np, spin–orbit coupling could lower the edge by anything from almost nothing to about 1.2 eV, and no value from this spectrum is corrected for that. If p, d or f levels of Np form a band edge, spin–orbit coupling mixes them, which can brighten a weak or forbidden transition, though not one that parity forbids. r²SCAN+rVV10 misplaces the f levels of Np, so the transitions from or to them are unreliable.", "Spin–orbit coupling, which is left out, splits a partly filled f shell, and may change the gap and this spectrum markedly.", "The onsets share the error of HSE06's gap. We have no test on such magnets, and in our tests on four magnetic dioxides of actinides HSE06 missed the measured gap by 0.3 eV on average.", "The remaining notes are on the crystal's structure and ground state.", "A partly filled 5f shell has several states in r²SCAN, and a calculation can end in one that is up to 0.1 eV per atom above the lowest, with another gap and another ranking of the magnetic orders.", "The ground state's moments on neptunium are the spins alone, without the orbital moments that spin–orbit coupling brings. The real moments on neptunium, and their order, may be quite different, or they may vanish.", "r²SCAN puts the filled 5f levels of neptunium too high and the empty ones too low, so the real gap may be much wider than r²SCAN's, as it was by 1.5 to 2 eV in our tests of three dioxides.", "r²SCAN+rVV10 can choose the wrong magnetic order, or give one to a crystal that really has none."], "caution": "Some of these results are doubtful; see the notes after them.", "structure": {"cell": {"a": 7.07, "c": 13.732}, "sites": [["Li", "2c", "1/3", "2/3", 0.25], ["In", "2b", 0, 0, 0], ["Np", "2d", "2/3", "1/3", 0.25], ["Br", "12i", -0.0036, 0.3631, 0.6345]], "relaxed_in": "r²SCAN+rVV10", "starting_structure": "a calculated one from the Alexandria database"}, "values": {"refractive_index_at_long_wavelengths": 2.13, "electronic_permittivity": 4.55, "refractive_index_at_589_nm": 1.6, "refractive_index_at_589_nm_by_polarisation": {"across c": 1.65, "along c": 1.52}, "birefringence_at_long_wavelengths": 0.029, "birefringence_at_589_nm": 0.13, "abbe_number": null, "onset_of_direct_absorption_at_1_per_μm_eV": 1.59, "onset_above_band_gap_eV": 0.14, "onset_of_direct_absorption_at_10_per_μm_eV": 1.72, "direct_absorption_at_589_nm_per_μm": 4.1, "efficiency_of_an_ideal_solar_cell_0.5_μm_thick_by_direct_absorption_percent": 23.7}, "ground_state": {"method": "r²SCAN+rVV10", "program": "dft", "energy_above_hull_meV_per_atom": 107, "magnetic_order": "antiferromagnetic", "kind_of_order_is_decided_in_this_method": false}, "notes_on_the_results": {"notes": ["Every transition is moved up by 0.69 eV, which makes the least direct gap 1.57 eV, as in HSE06. The band gap in HSE06 is 1.45 eV, and without phonons nothing is absorbed between the two.", "The transition across r²SCAN+rVV10's least direct gap, at Γ, is weak: its Kane energy 2|p|²/m is 0.05 eV, as a mean over polarisations (0.07 across c and 0.00 along c). That is summed over the 2 transitions within about 0.03 eV of the lowest. No transition at that point up to 3.0 eV higher has a mean Kane energy of 1 eV.", "The polarisations' onsets lie close together: their spread, from where one reaches 1 per μm to where all do, is 0.02 eV.", "Up to 9 eV, the mean ε₂, smoothed by 0.1 eV, has 6 peaks, of which the lowest in energy and the most prominent are 3.6 at 1.8 eV, 4.2 at 4.4 eV, 4.8 at 5.2 eV and 4.0 at 6.9 eV.", "Light of 589 nm lies above the direct gap, so the index there is the real part of a complex one, which we haven't tested and which can change fast with the wavelength. The mean index rises by 0.0163 from 656 to 486 nm, for an Abbe number of 37.4, which doesn't count, since the crystal absorbs at or near those wavelengths.", "Sunlight (AM1.5G) offers 30.7 mA/cm² above the band gap of 1.45 eV, of which a film 500 nm thick on a mirror, with no reflection at its front, absorbs 22.4 by direct transitions. With only the radiative loss of a perfect absorber with that gap, a film's efficiency would be 23.7%.", "The remaining notes are on the crystal's structure and ground state.", "The magnetic order is undecided, since the lowest states are too close to rank with confidence. The spins lie 7.1 Å or more apart and hardly couple, so they would be paramagnetic at all but the lowest temperatures.", "The gap depends on the order: in r²SCAN+rVV10 and on the same k-points, another state, with a net moment of 3.0 μB per formula unit, has a gap that is 0.08 eV narrower."]}, "run_times": {"this_property": ["HSE06 single point with band energies (18 atoms, 18 k-points, bands at 4 k-points, spin-polarised): 8.0 min on 16 vCPUs (Intel Xeon).", "HSE06 single point with band energies (18 atoms, 18 k-points, bands at 4 k-points, spin-polarised): 5.9 min on 32 vCPUs (Intel Xeon).", "PBEsol+U single point, 2 runs (18 atoms, 2×2×2 k-mesh, spin-polarised): 18 to 28 s each on 4 vCPUs (Intel Xeon).", "PBEsol+U search for the lowest filling of the orbitals (18 atoms, 2×2×2 k-mesh, spin-polarised, light settings): 68 s on 4 vCPUs (Intel Xeon).", "r²SCAN+rVV10 single point with independent-particle optics, 2 runs (18 atoms, 75 k-points, spin-polarised): 2.5 min (1 k-point for the optics, 54 empty bands) and 4.1 min (127 empty bands, k·p interpolation between the k-points) on 16 vCPUs.", "Together these used 7.2 vCPU-hours."]}}